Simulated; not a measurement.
{"material": "amorphous SiO₂/largely crystalline HfO₂ with an oxide layer of 50% B and 50% Zr", "family": "dipole layers between amorphous silica and largely crystalline hafnia", "design": {"dopant": "B", "codopant": "Zr", "share": 50}, "added_cations_1e14_per_cm2": {"B": 3.63, "Zr": 3.63}, "method": "Learned potentials made this structure. NEP89 quenched the two films, and PET-MAD relaxed them, and then, with every mass set to 25 u, melted the middle of the stack at 5000 K, held it at 3200 K for 4.5 ps, cooled it to 1400 K in 9 ps and then to 100 K, and relaxed it. r²SCAN at 500 eV (PAW, Γ point, dipole correction) then relaxed it for up to 12 steps, towards 0.12 eV/Å. Atoms tagged 0 stayed where the potentials put them, and those tagged 2 moved as one body. The undoped stacks' and crystalline oxides' values were calculated beforehand in the DFT code, with the same PAW files. A threshold shift is the vacuum step of a blank, which is the same stack with a layer of HfO₂, less this stack's.", "check_against_measurements": "This method missed its check: for six elements, differences between mean shifts were 0.32 V off, where 0.25 was allowed and predicting no change gives 0.44. That supports a large change's direction, and not its size. The other quantities are unchecked. No measured shift was compared for B. No measured shift was compared for Zr.", "limits": "There is no silicon channel, gate metal or fixed charge, and the layer was put at the interface by hand. The potentials have no explicit long-range electrostatics. PET-MAD's energies favour large dipoles more than r²SCAN's do, so it probably exaggerates differences between layers. The slab's free faces can set its gap. The melt's height is fixed by an assumed volume for each oxide, which the added thickness mostly repeats.", "note": "This is one small glass. Its step scatters from glass to glass by 0.6 to 1.2 V, depending on the layer, so only the mean of many is a prediction. A state's shares are as the DFT code divides it among the atoms, and another division would give other shares.", "zero_of_the_shifts": "The blank only adds HfO₂ to HfO₂, which should shift nothing, yet its vacuum step lies 0.26 ± 0.05 V from that of the stack with no layer, for an unknown cause. So the zero of these shifts is unsure by about that much, and those from the blank were mostly more negative than the measured ones. This layer's mean shift is negative from the blank and positive from the stack with no layer, so the calculation doesn't show which way it moves a threshold.", "threshold_shift_of_all_cells_V": {"mean": -0.126, "standard_error": 0.064, "cells": 127, "mean_from_the_stack_with_no_layer": 0.138}, "r2SCAN": {"vacuum_step_hafnia_less_silica_eV": -1.504, "slab_gap_eV": 4.367, "highest_filled_state_shares": {"O": 0.96, "Si": 0.0, "Hf": 0.04, "B": 0.0, "Zr": 0.0}, "lowest_empty_state_shares": {"O": 0.36, "Si": 0.01, "Hf": 0.39, "B": 0.01, "Zr": 0.23}, "threshold_shift_V": 0.076, "largest_force_left_eV_per_angstrom": 0.081, "dopants": {"B": {"effective_coordination_number": 3.23, "oxygen_bond_angstrom": 1.4, "share_of_its_oxygens_on_Si": 0.08, "share_of_its_oxygens_on_Hf": 0.58}, "Zr": {"effective_coordination_number": 4.78, "oxygen_bond_angstrom": 2.057, "share_of_its_oxygens_on_Si": 0.42, "share_of_its_oxygens_on_Hf": 0.47}}, "Si_O_Si_bridges": 42, "oxygens_on_one_Si": 12, "O_O_bonds": 0}, "structure_from_the_learned_potentials": {"cell_angstrom": [10.5, 10.5, 29.0], "elements": "O Si Si Si O O O Si O O O Si Si O Si O Si Si Si O Si O O Si O O O Si Si O O O O O Si O O Si O O Si O O O O Si O O Si O O O O Si O Si O O O Si Si O O Si O O O O O O O O O O O O O O O Hf O O O Hf O O O Hf O O Hf O Hf O O O O Hf O O O Hf O O Hf O O Hf Hf Hf O O O Hf O Hf O O O O O Hf Hf Hf Hf O O O Hf Hf O O Hf O O O Hf Hf Hf O Hf O O O O O O B Zr O O B O O B Zr O Zr O O O O Zr O O B", "tags": "0011110000011011100100011010011000111010011111001101010011111000110111101221211111121212122121112112222112212112212122121212211112221222112122211111111111111111111111", "positions_angstrom": [[3.377, 3.662, 5.913], [4.443, 4.417, 6.897], [6.879, 6.232, 9.097], [6.0, 2.158, 12.122], [8.406, 8.628, 15.975], [9.776, 6.45, 15.087], [4.053, 10.207, 8.362], [3.452, 9.07, 7.359], [10.32, 10.194, 5.727], [0.429, 7.787, 7.01], [9.6, 4.135, 7.224], [2.698, 2.316, 18.812], [4.868, 0.701, 9.316], [0.727, 4.237, 5.269], [5.9, 4.353, 14.232], [7.352, 1.535, 11.419], [0.559, 7.215, 11.275], [1.226, 7.245, 8.358], [0.24, 4.218, 8.343], [2.972, 9.173, 14.048], [5.361, 7.169, 6.841], [0.87, 9.965, 8.182], [9.397, 2.346, 5.236], [8.07, 7.838, 11.627], [0.887, 1.149, 10.028], [4.699, 8.564, 6.455], [4.528, 4.17, 15.085], [9.644, 3.925, 5.638], [10.428, 0.563, 8.857], [9.613, 7.486, 11.959], [8.947, 0.284, 9.543], [4.219, 6.012, 6.774], [7.773, 5.666, 7.869], [6.551, 6.678, 5.849], [2.195, 1.671, 10.857], [5.189, 3.138, 11.086], [10.231, 3.838, 9.827], [0.819, 9.331, 6.681], [3.606, 1.179, 10.242], [2.749, 7.837, 8.197], [1.814, 3.294, 6.116], [7.635, 6.965, 10.32], [2.12, 1.223, 12.419], [3.673, 3.59, 19.152], [4.365, 7.648, 12.619], [2.821, 7.814, 13.157], [6.019, 4.172, 6.504], [0.948, 5.666, 8.455], [7.622, 0.192, 10.512], [5.62, 2.072, 8.812], [9.992, 1.498, 7.603], [7.118, 7.527, 12.916], [1.41, 1.772, 5.706], [5.269, 3.533, 9.504], [2.364, 9.515, 6.231], [7.235, 5.285, 6.359], [1.753, 8.065, 11.97], [2.074, 3.307, 10.848], [0.548, 7.753, 9.748], [0.656, 4.045, 11.178], [5.642, 7.056, 13.411], [4.112, 3.984, 8.422], [5.928, 7.349, 8.369], [10.37, 1.303, 6.022], [6.185, 4.871, 9.625], [0.872, 5.631, 11.402], [1.483, 3.366, 7.714], [7.944, 9.42, 11.442], [6.156, 10.354, 9.854], [1.158, 3.916, 15.385], [2.272, 6.52, 13.959], [8.346, 4.826, 5.243], [3.493, 0.941, 18.684], [3.353, 5.319, 21.947], [10.352, 0.068, 21.944], [10.361, 7.476, 18.419], [6.852, 7.846, 21.756], [6.293, 3.992, 18.161], [6.422, 7.195, 17.618], [6.854, 10.483, 19.431], [5.223, 6.161, 20.162], [1.634, 9.497, 19.887], [4.592, 1.274, 15.397], [10.353, 3.845, 23.332], [8.167, 8.956, 19.791], [8.601, 2.552, 23.704], [8.412, 1.281, 20.188], [1.602, 1.182, 22.226], [2.367, 2.878, 17.245], [5.101, 7.804, 23.712], [3.353, 3.844, 23.329], [8.482, 6.341, 20.086], [5.104, 1.181, 22.226], [10.43, 2.904, 17.231], [5.413, 9.124, 19.831], [6.7, 10.136, 17.576], [3.351, 2.593, 21.743], [8.28, 10.471, 16.428], [8.731, 5.452, 17.339], [1.606, 4.992, 23.763], [3.352, 0.066, 21.94], [8.602, 6.437, 22.243], [1.602, 2.551, 23.697], [1.363, 2.082, 19.677], [7.964, 6.75, 15.968], [8.603, 10.248, 23.76], [10.353, 5.321, 21.951], [6.81, 7.382, 19.614], [10.351, 9.101, 23.339], [3.399, 5.63, 19.417], [1.069, 5.004, 17.475], [5.102, 2.55, 23.698], [10.345, 2.597, 21.745], [10.148, 5.593, 19.01], [5.103, 4.99, 23.762], [10.239, 8.974, 19.59], [10.343, 7.848, 21.757], [8.6, 7.805, 23.718], [9.847, 10.498, 18.275], [6.851, 2.594, 21.744], [4.031, 5.473, 17.361], [8.602, 1.184, 22.229], [7.126, 3.025, 19.671], [5.104, 6.433, 22.24], [6.854, 3.844, 23.331], [8.058, 1.968, 17.89], [5.725, 1.566, 19.893], [6.296, 2.592, 16.14], [8.109, 3.593, 16.654], [3.352, 9.1, 23.335], [6.854, 5.32, 21.948], [1.604, 10.247, 23.757], [9.97, 1.932, 18.969], [5.101, 10.246, 23.758], [1.6, 7.805, 23.71], [8.604, 4.992, 23.764], [4.517, 7.357, 16.842], [3.464, 9.495, 19.225], [6.852, 9.099, 23.338], [10.054, 0.557, 15.286], [1.602, 6.434, 22.24], [6.853, 0.066, 21.944], [3.35, 7.844, 21.755], [9.088, 3.782, 19.478], [3.534, 9.324, 17.029], [0.023, 3.36, 12.504], [6.953, 0.594, 15.081], [5.955, 1.412, 15.472], [1.089, 6.031, 15.488], [7.049, 4.954, 15.288], [1.507, 5.892, 20.056], [2.344, 8.873, 16.467], [1.742, 1.14, 15.007], [5.596, 7.335, 15.042], [0.864, 0.226, 15.535], [0.134, 2.493, 14.279], [1.219, 9.605, 16.227], [3.458, 0.579, 13.815], [3.571, 7.522, 18.705], [8.934, 3.006, 14.985], [5.617, 5.474, 13.118], [2.339, 7.513, 16.317], [4.593, 3.518, 16.95], [5.012, 0.987, 12.646], [6.412, 3.058, 13.413], [1.118, 3.656, 16.876]]}, "structure_after_r2SCAN": {"cell_angstrom": [10.5, 10.5, 29.0], "elements": "O Si Si Si O O O Si O O O Si Si O Si O Si Si Si O Si O O Si O O O Si Si O O O O O Si O O Si O O Si O O O O Si O O Si O O O O Si O Si O O O Si Si O O Si O O O O O O O O O O O O O O O Hf O O O Hf O O O Hf O O Hf O Hf O O O O Hf O O O Hf O O Hf O O Hf Hf Hf O O O Hf O Hf O O O O O Hf Hf Hf Hf O O O Hf Hf O O Hf O O O Hf Hf Hf O Hf O O O O O O B Zr O O B O O B Zr O Zr O O O O Zr O O B", "tags": "0011110000011011100100011010011000111010011111001101010011111000110111101221211111121212122121112112222112212112212122121212211112221222112122211111111111111111111111", "positions_angstrom": [[3.377, 3.662, 5.913], [4.443, 4.417, 6.897], [6.881, 6.228, 9.095], [6.111, 2.117, 12.036], [8.7, 8.372, 15.815], [10.141, 6.169, 14.978], [4.053, 10.207, 8.362], [3.452, 9.07, 7.359], [10.32, 10.194, 5.727], [0.429, 7.787, 7.01], [9.6, 4.135, 7.224], [2.993, 2.017, 18.698], [4.863, 0.667, 9.336], [0.727, 4.237, 5.269], [6.152, 4.247, 14.124], [7.428, 1.505, 11.288], [0.616, 7.183, 11.247], [1.226, 7.245, 8.358], [0.24, 4.218, 8.343], [3.194, 9.035, 13.883], [5.361, 7.169, 6.841], [0.87, 9.965, 8.182], [9.397, 2.346, 5.236], [8.139, 7.803, 11.607], [0.882, 1.107, 10.07], [4.699, 8.564, 6.455], [4.806, 4.013, 14.998], [9.644, 3.925, 5.638], [10.428, 0.563, 8.857], [9.684, 7.47, 11.948], [8.956, 0.205, 9.482], [4.219, 6.012, 6.774], [7.773, 5.666, 7.869], [6.551, 6.678, 5.849], [2.206, 1.632, 10.884], [5.23, 3.108, 11.074], [10.263, 3.806, 9.829], [0.819, 9.331, 6.681], [3.612, 1.08, 10.314], [2.749, 7.837, 8.197], [1.814, 3.294, 6.116], [7.674, 6.935, 10.308], [2.128, 1.246, 12.488], [3.982, 3.286, 19.03], [4.514, 7.482, 12.384], [3.005, 7.676, 12.992], [6.019, 4.172, 6.504], [0.948, 5.666, 8.455], [7.646, 0.126, 10.45], [5.58, 2.047, 8.815], [9.992, 1.498, 7.603], [7.22, 7.469, 12.907], [1.41, 1.772, 5.706], [5.271, 3.524, 9.495], [2.364, 9.515, 6.231], [7.235, 5.285, 6.359], [1.854, 8.0, 11.903], [2.139, 3.265, 10.797], [0.543, 7.755, 9.738], [0.728, 4.015, 11.15], [5.739, 6.924, 13.285], [4.112, 3.984, 8.422], [5.928, 7.349, 8.369], [10.37, 1.303, 6.022], [6.183, 4.862, 9.611], [0.936, 5.602, 11.356], [1.483, 3.366, 7.714], [7.976, 9.381, 11.41], [6.165, 10.309, 9.823], [1.475, 3.601, 15.257], [2.521, 6.344, 13.767], [8.346, 4.826, 5.243], [3.729, 0.61, 18.618], [3.595, 4.998, 21.776], [10.594, -0.252, 21.773], [10.605, 7.177, 18.284], [7.094, 7.526, 21.586], [6.575, 3.736, 18.007], [6.732, 6.908, 17.44], [7.11, 10.186, 19.262], [5.477, 5.879, 19.992], [1.834, 9.235, 19.822], [4.851, 1.073, 15.314], [10.595, 3.524, 23.162], [8.414, 8.657, 19.652], [8.843, 2.231, 23.534], [8.66, 0.984, 20.021], [1.844, 0.861, 22.056], [2.669, 2.59, 17.138], [5.344, 7.483, 23.542], [3.595, 3.523, 23.159], [8.725, 6.028, 19.919], [5.346, 0.86, 22.056], [10.728, 2.636, 17.122], [5.673, 8.822, 19.651], [7.001, 9.852, 17.403], [3.593, 2.272, 21.573], [8.545, 10.221, 16.234], [9.073, 5.144, 17.21], [1.848, 4.671, 23.593], [3.594, -0.255, 21.77], [8.844, 6.116, 22.073], [1.844, 2.23, 23.527], [1.635, 1.82, 19.543], [8.368, 6.474, 15.883], [8.845, 9.927, 23.59], [10.595, 5.0, 21.781], [7.07, 7.079, 19.447], [10.593, 8.78, 23.169], [3.646, 5.336, 19.268], [1.392, 4.72, 17.34], [5.344, 2.23, 23.528], [10.587, 2.276, 21.575], [10.426, 5.283, 18.88], [5.345, 4.67, 23.592], [10.466, 8.692, 19.426], [10.585, 7.527, 21.587], [8.842, 7.484, 23.548], [10.102, 10.222, 18.125], [7.093, 2.274, 21.574], [4.315, 5.209, 17.26], [8.844, 0.864, 22.059], [7.384, 2.744, 19.511], [5.347, 6.112, 22.07], [7.096, 3.523, 23.161], [8.347, 1.704, 17.72], [5.995, 1.283, 19.691], [6.595, 2.38, 15.963], [8.418, 3.31, 16.485], [3.594, 8.779, 23.165], [7.096, 4.999, 21.778], [1.846, 9.926, 23.587], [10.247, 1.652, 18.842], [5.343, 9.926, 23.588], [1.842, 7.484, 23.54], [8.846, 4.672, 23.594], [4.785, 7.114, 16.755], [3.674, 9.173, 19.185], [7.095, 8.778, 23.168], [10.336, 0.257, 15.129], [1.845, 6.113, 22.07], [7.095, -0.254, 21.773], [3.592, 7.524, 21.585], [9.354, 3.486, 19.347], [3.764, 9.045, 16.96], [0.159, 3.318, 12.489], [7.188, 0.351, 14.912], [6.226, 1.196, 15.325], [1.452, 5.722, 15.327], [7.352, 4.811, 15.133], [1.756, 5.581, 19.92], [2.593, 8.578, 16.384], [2.019, 0.881, 15.033], [5.51, 7.18, 14.88], [1.124, -0.067, 15.466], [0.466, 2.202, 14.113], [1.459, 9.294, 16.131], [3.648, 0.446, 13.768], [3.739, 7.234, 18.612], [9.248, 2.685, 14.858], [5.823, 5.345, 13.002], [2.614, 7.222, 16.192], [4.884, 3.265, 16.83], [5.131, 0.94, 12.559], [6.645, 2.95, 13.309], [1.426, 3.366, 16.759]]}, "run_times": ["melt and quench of 2 cells with the learned potential PET-MAD, 64 runs (166 atoms): 2,030 to 6,661 s each on 4 vCPUs (AMD EPYC, Intel Xeon).", "r²SCAN relaxation, 127 runs (166 atoms): 93 to 760 s each on 16 vCPUs (AMD EPYC, Intel Xeon).", "HSE06 single point, 4 runs (166 atoms): 392 to 608 s each on 16 vCPUs (AMD EPYC)."]}